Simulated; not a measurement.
{"material": "amorphous In₈₃Zn₁₇ oxide", "family": "amorphous oxide semiconductors", "design": {"base": "In", "second": "Zn", "second_percent": 17, "third": null, "third_percent": 0, "fourth": null, "fourth_percent": 0}, "nominal_atomic_percent": {"In": 34.37, "O": 58.59, "Zn": 7.04}, "method": "One cell of this glass, which learned potentials quenched from the melt and DFT then relaxed. One cell's values scatter about the glass's. Springs kept the hot anions from pairing. So fast a quench leaves more disorder than a real glass has, and the composition may really crystallise or unmix. VASP then calculated the cells in r²SCAN+rVV10 at one k-point, without spin. A cell counts as relaxed if no force is over 0.15 eV/Å. A learned potential proposes how the ions follow a strain or a field, and directions in which it slides are pinned. That can leave one cell's modulus a fifth too high. The moduli are Voigt's averages, an upper bound. Neighbours are counted within 1.32 times the cation's usual distance to its three nearest anions, and their means are over the cations. The mean bond length averages each kind of bond's median. The formation energy is from the elements' crystals and molecules, whose runs had their own cutoff and k-meshes, with no correction. The electrons' responses are plain r²SCAN's. ε∞ is from our DFT code, by perturbation theory on a 3×3×3 mesh, with the cells as VASP had relaxed them. The ions' part of κ is VASP's, with Born charges from a finite field at one k-point. The spectrum is VASP's, of independent electrons on a 3×3×3 mesh, with the empty bands raised by HSE06's shift. Tauc's line is fitted where α is 30,000 to 200,000 per cm, and no gap is given where it ends well below the cells' lowest transitions. The index is at 633 nm, from our DFT code's ε∞, with that spectrum's dispersion.", "check_against_measurements": {"summary": "Against measurements on dense films and bulk glasses of oxides and oxynitrides, this method's mean error, and its root-mean-square error in a change, were: density 1% low and 5% (45 cases); Young's modulus 18% low and 21% (29 cases); index 1% high and 3% (34 cases); dielectric constant κ 3% low and 37% (76 cases); Tauc gap 13% low and 23% (31 cases, and 1 with no value). Over amorphous materials of all sorts, they were 1% high and 2% for 50 bond lengths, and 1% high and 13% for 53 coordination numbers. No formation energy or thermal conductivity was compared. Those cases had ε∞ from VASP's finite field at one k-point, so the index and κ with our DFT code's ε∞ haven't been compared with measurements.", "properties": {"density": {"bar": "met", "least_change_taken_as_resolved": "12%"}, "Young's modulus": {"bar": "missed, with an error in a change of 21% (23% among films), against a bar of 11% and 64% for predicting no change", "least_change_taken_as_resolved": "26%"}, "refractive index": {"bar": "missed, with an error in a change of 4.1% among films, against a bar of 3.5% and 19% for predicting no change", "least_change_taken_as_resolved": "7%"}, "dielectric constant κ": {"bar": "missed, with an error in a change of 37% (45% among films), against a bar of 15% and 90% for predicting no change", "least_change_taken_as_resolved": "57%"}, "mean bond length": {"bar": "missed, with an error in a change of 2.7% among films, against a bar of 2% and 22% for predicting no change", "least_change_taken_as_resolved": "4%"}, "mean coordination number": {"bar": "missed, with an error in a change of 13% (15% among films), against a bar of 10% and 69% for predicting no change", "least_change_taken_as_resolved": "17%"}}}, "atoms_in_the_cell": {"In": 34, "O": 58, "Zn": 7}, "density_g_per_cm3": 6.556, "youngs_modulus_gpa": 93.638, "mean_coordination": 5.268, "mean_bond_length_angstrom": 2.131, "formation_energy_ev_per_atom": -1.702, "static_dielectric_constant": 15.389, "refractive_index": 2.261, "bulk_modulus_gpa": 100.729, "shear_modulus_gpa": 34.808, "electronic_dielectric_constant": 4.603, "hse06_gap_between_levels_at_gamma_ev": 1.927, "failures": [], "structure_from_the_learned_potential": {"cubic_cell_side_angstrom": 11.036, "positions_angstrom": {"In": [[9.615, 2.162, 9.617], [10.138, 4.921, 7.813], [2.189, 3.34, 10.306], [7.492, 8.109, 2.559], [10.0, 9.776, 8.712], [5.922, 1.597, 4.601], [4.506, 4.126, 6.025], [4.607, 8.64, 7.889], [0.665, 0.288, 0.512], [5.155, 7.189, 0.304], [1.738, 0.631, 8.367], [2.032, 9.417, 5.932], [1.922, 8.404, 10.653], [10.755, 0.599, 5.695], [7.852, 6.92, 9.248], [0.126, 2.843, 2.316], [2.222, 5.989, 8.227], [6.955, 9.972, 10.081], [7.555, 9.605, 5.613], [6.058, 4.972, 3.167], [2.509, 11.007, 3.041], [5.51, 4.337, 9.294], [1.109, 3.476, 5.458], [2.219, 5.441, 1.906], [10.076, 7.621, 6.207], [3.575, 2.761, 2.477], [5.846, 10.633, 2.125], [1.592, 8.159, 3.014], [8.23, 4.753, 0.705], [8.952, 3.505, 4.688], [7.48, 1.774, 7.472], [6.961, 6.234, 6.052], [4.679, 7.808, 4.39], [9.703, 6.108, 3.417]], "O": [[8.999, 9.412, 1.932], [0.409, 6.598, 2.404], [6.602, 3.792, 1.61], [6.067, 8.195, 6.274], [0.318, 6.744, 7.595], [3.13, 7.151, 0.819], [3.145, 1.549, 9.667], [3.204, 10.402, 7.347], [1.969, 1.515, 1.714], [9.04, 10.89, 4.866], [10.28, 1.013, 1.777], [0.391, 10.278, 7.217], [0.816, 4.205, 0.756], [8.706, 2.793, 0.222], [0.993, 1.91, 6.824], [8.556, 6.297, 7.353], [8.652, 6.637, 1.573], [3.243, 9.254, 3.908], [5.219, 5.852, 4.932], [8.868, 9.0, 7.167], [6.019, 7.987, 9.382], [4.902, 3.41, 3.94], [1.172, 10.748, 4.524], [5.402, 10.554, 8.795], [7.306, 2.805, 5.643], [3.074, 7.735, 9.067], [6.217, 0.633, 0.291], [1.678, 9.662, 1.494], [9.201, 5.383, 9.892], [3.548, 4.061, 0.925], [8.711, 7.713, 4.54], [8.588, 0.392, 8.958], [5.728, 6.877, 2.409], [2.936, 6.56, 3.567], [9.231, 2.99, 7.778], [6.506, 5.677, 10.543], [7.817, 5.262, 4.334], [7.236, 0.993, 2.942], [0.817, 4.564, 9.066], [6.16, 2.417, 8.967], [5.83, 5.024, 7.382], [4.415, 0.849, 3.034], [6.194, 9.004, 0.863], [9.528, 4.127, 2.655], [6.26, 9.326, 3.794], [0.548, 1.735, 9.961], [3.5, 4.614, 9.198], [4.379, 2.066, 6.128], [8.702, 8.727, 10.048], [6.468, 0.279, 6.256], [0.777, 7.888, 5.013], [0.818, 10.095, 9.855], [10.45, 4.858, 5.567], [10.63, 2.294, 4.424], [1.849, 3.696, 3.45], [0.144, 7.425, 10.741], [2.505, 4.834, 6.329], [3.337, 7.756, 6.288]], "Zn": [[7.291, 2.019, 1.246], [11.023, 5.546, 10.635], [9.098, 0.026, 2.946], [4.722, 0.575, 7.231], [4.97, 1.153, 9.918], [9.775, 8.17, 0.712], [2.135, 6.439, 5.325]]}}, "structure_relaxed_by_dft": {"cubic_cell_side_angstrom": 11.024, "positions_angstrom": {"In": [[9.658, 2.065, 9.648], [10.145, 4.854, 7.856], [2.248, 3.449, 10.311], [7.36, 8.133, 2.265], [10.067, 9.617, 8.764], [5.969, 1.556, 4.577], [4.459, 4.097, 5.883], [4.627, 8.693, 7.859], [0.708, 0.284, 0.599], [4.991, 7.207, 11.022], [1.778, 0.65, 8.428], [1.941, 9.27, 6.1], [1.987, 8.441, 10.8], [10.75, 0.535, 5.697], [7.937, 7.016, 9.08], [0.099, 2.85, 2.319], [2.26, 6.144, 8.231], [7.01, 10.003, 9.985], [7.533, 9.501, 5.572], [6.021, 4.967, 3.021], [2.544, 10.976, 3.232], [5.514, 4.362, 9.135], [1.106, 3.435, 5.487], [2.139, 5.512, 1.961], [9.98, 7.462, 6.258], [3.532, 2.764, 2.501], [5.858, 10.702, 2.011], [1.333, 8.306, 3.222], [8.108, 4.808, 0.491], [8.969, 3.518, 4.733], [7.536, 1.683, 7.45], [6.869, 6.256, 5.932], [4.687, 7.809, 4.079], [9.544, 6.134, 3.354]], "O": [[9.042, 9.328, 1.99], [0.26, 6.75, 2.399], [6.581, 3.788, 1.463], [5.907, 8.197, 6.124], [0.226, 6.805, 7.784], [3.101, 7.102, 0.911], [3.228, 1.687, 9.622], [3.184, 10.372, 7.365], [1.917, 1.495, 1.895], [9.016, 10.818, 4.909], [10.209, 1.005, 1.748], [0.369, 10.241, 7.272], [0.801, 4.255, 0.789], [8.841, 2.888, 0.236], [1.099, 1.787, 6.765], [8.48, 6.127, 7.252], [8.578, 6.603, 1.49], [3.233, 9.27, 4.259], [5.107, 5.876, 4.767], [8.769, 8.849, 7.283], [6.165, 8.093, 9.185], [4.971, 3.367, 3.868], [0.972, 10.434, 4.431], [5.413, 10.643, 8.766], [7.349, 2.736, 5.65], [3.412, 7.81, 9.402], [6.351, 0.703, 0.238], [1.747, 9.678, 1.625], [9.223, 5.448, 9.811], [3.516, 4.098, 0.99], [8.595, 7.66, 4.623], [8.634, 0.315, 8.952], [5.651, 6.868, 2.232], [2.802, 6.728, 3.562], [9.307, 2.881, 7.791], [6.48, 5.762, 10.355], [7.727, 5.21, 4.273], [7.273, 0.998, 2.923], [0.89, 4.575, 9.048], [6.26, 2.472, 8.915], [5.745, 5.017, 7.218], [4.416, 0.825, 3.012], [6.055, 9.039, 0.71], [9.54, 4.122, 2.741], [6.254, 9.33, 3.631], [0.627, 1.735, 10.018], [3.543, 4.837, 9.295], [4.365, 2.027, 6.034], [8.749, 8.713, 10.138], [6.47, 0.216, 6.221], [0.719, 7.746, 5.161], [0.921, 10.099, 9.909], [10.454, 4.805, 5.672], [10.643, 2.239, 4.438], [1.849, 3.775, 3.487], [0.214, 7.453, 10.672], [2.495, 4.765, 6.349], [3.072, 7.543, 6.737]], "Zn": [[7.457, 2.056, 1.269], [0.011, 5.567, 10.595], [9.118, 11.005, 2.984], [4.707, 0.577, 7.18], [5.051, 1.247, 9.895], [9.87, 8.088, 0.777], [2.204, 6.365, 5.328]]}}, "run_times": ["r²SCAN response to a field in our DFT code, 4 runs (99 atoms): 30 to 37 s each on one H100."]}